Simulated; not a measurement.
{"formula": "Hf2GaC", "space_group": "P6_3/mmc", "property": "vacancy", "of": {"defect": "Hf vacancy", "charge": 0}, "method": {"name": "r²SCAN supercell, relaxed in a fixed cell", "program": "dft", "known_error": "In 25 pure metals the vacancy's energy was 0.3 eV from the measured one on average and up to 1.1 eV off; no alloy or metallic compound was checked, and of magnetic compounds only two oxides, whose O vacancies were 0.3 and 0.9 eV too high."}, "notes": ["It is in a supercell of 72 atoms that repeats every 9.8 Å.", "Its cell was run without spin, so no moment was looked for.", "In the compound the chemical potential of Hf is at most its element's, and wherever it is lower, the vacancy costs less by as much.", "The values leave out spin–orbit coupling."], "caution": "Some of these results are doubtful; see the notes after them.", "structure": {"cell": {"a": 3.279, "c": 13.929}, "sites": [["Hf", "4f", "1/3", "2/3", 0.5894], ["Ga", "2c", "1/3", "2/3", 0.25], ["C", "2a", 0, 0, 0]], "relaxed_in": "r²SCAN", "starting_structure": "a calculated one, made by putting other elements into a structure from the Materials Project or the Crystallography Open Database and relaxing it with the learned potential PET-OMat"}, "values": {"formation_energy_with_its_atom_put_in_its_element_eV": 5.49, "the_same_with_no_atom_moved_eV": 6.13, "element_as": "hcp Hf (space group P6_3/mmc)", "change_of_net_moment_muB": null}, "ground_state": {"method": "r²SCAN", "program": "dft", "energy_above_hull_meV_per_atom": 20, "magnetic_order": "none"}, "notes_on_the_results": {"notes": ["The energy with no atom moved is rough, since it adds the gain by relaxing as found on the relaxation's coarser k-points.", "Relaxing moves the nearest atoms: 3 C by 0.12 Å outwards. The distances that shorten by 0.4 Å or more, to under 3.6 Å, are 6 Ga–Ga from 3.28 to 2.87 Å.", "The final run's finer k-points raised the vacancy's energy by 0.23 eV, which is included. A learned potential (PET-OMat) gave DFT its first guess, and found no other low minimum by pushing the atoms around this vacancy. From the undistorted crystal, DFT reached the same energy."]}, "run_times": {"this_property": ["The learned potential PET-OMat, relaxations of a supercell with a vacancy (71 atoms, 1 defect position): 49 s on 16 vCPUs (AMD EPYC).", "r²SCAN relaxation in a fixed cell, 3 runs (18 k-points): from 86 s (72 atoms, 4 steps) to 3.0 min (71 atoms, 7 steps) on 16 vCPUs (Intel Xeon), summing to 6.2 min.", "r²SCAN single point, 2 runs (8 atoms): 6 s (162 k-points) and 25 s (1,620 k-points) on 4 vCPUs.", "r²SCAN single point, 2 runs (71 atoms): 77 s (18 k-points) and 4.8 min (180 k-points) on 16 vCPUs (Intel Xeon).", "Together these used 3.5 vCPU-hours.", "Its runs, timed or not, include those on the perfect crystal, but not any shared ones behind its element's energy."]}}